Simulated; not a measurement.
{"formula": "ZrTaAs", "space_group": "I4/mmm", "property": "Bader charges", "method": {"name": "r²SCAN, with Bader's analysis of the density", "program": "our DFT code", "known_error": "In our tests on over 100 crystals, our DFT code's and VASP's mean charges of an element differed by 0.01 e in the median, and by about 0.3 e at most, in perchlorates, where our DFT code's match a calculation with all the electrons."}, "notes": ["A Bader charge is not an oxidation state: in a salt it's usually smaller, and in an alloy it also counts how the atoms share the space.", "Our own script averages the atoms' charges, and gives any maximum of the density on a bond between two like atoms of a non-metal or metalloid to those atoms.", "Electrons between the atoms, as in an electride, count as an atom's unless the density has a maximum there.", "The values leave out spin–orbit coupling."], "caution": "The crystal's structure or ground state is in some doubt; see the notes after the results.", "structure": {"cell": {"a": 3.905, "c": 14.48}, "sites": [["Zr", "4e", 0, 0, 0.1727], ["Ta", "4c", 0, 0.5, 0], ["As", "4e", 0, 0, 0.3637]], "relaxed_in": "r²SCAN", "starting_structure": "a calculated one, made by putting other elements into a structure from the Materials Project or the Crystallography Open Database and relaxing it with the learned potential PET-OMat"}, "values": {"mean_charges_e": {"Zr": 1.36, "Ta": 0.38, "As": -1.74}, "mean_basin_volumes_Å3": {"Zr": 15.6, "Ta": 16.6, "As": 23.1}}, "ground_state": {"method": "r²SCAN", "program": "our DFT code", "energy_above_hull_meV_per_atom": 30, "magnetic_order": "none"}, "notes_on_the_results": {"notes": ["The remaining notes are on the crystal's structure and ground state.", "The crystal lies 30 meV per atom above another structure of this formula, one from OQMD in space group Pnma."]}, "run_times": {"this_property": ["Our DFT code, r²SCAN single point with Bader charges (6 atoms, 800 k-points): 31 s on 4 vCPUs (Intel Xeon)."]}}